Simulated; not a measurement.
{"formula": "Ba2NiRhGa6", "space_group": "R-3m", "property": "plasma frequency and Fermi velocity", "method": {"name": "r²SCAN", "program": "The DFT code and BoltzTraP2 26.3.1", "known_error": "In our tests on 28 metals, its plasma frequencies missed the measured ones by 13% in the median and were mostly too high, most of all in the magnets Fe and FeSn, at 1.7 and 2.6 times the measured."}, "notes": ["BoltzTraP2 interpolated the bands from 781 irreducible k-points. The sums over the Fermi surface are at 300 K, without spin–orbit coupling. The plasma frequency is Drude's, unscreened. All electrons are taken to have one mean free path λ, which isn't calculated. Correlations that make electrons heavier are left out."], "values": {"plasma_frequency_eV": 2.25, "rms_fermi_velocity_1e5_m_per_s": 3.26, "resistivity_times_mean_free_path_1e-16_ohm_m2": 34.8, "lowest_plasma_frequency_eV": 2.1, "highest_plasma_frequency_eV": 2.32, "resistivity_times_mean_free_path_along_best_axis_1e-16_ohm_m2": 34.3, "resistivity_times_mean_free_path_along_worst_axis_1e-16_ohm_m2": 35.9}, "structure": {"cell": {"a": 6.581, "c": 17.149}, "sites": [["Ba", "6c", 0, 0, 0.2874], ["Ni", "3a", 0, 0, 0], ["Rh", "3b", 0, 0, 0.5], ["Ga", "18h", 0.1364, 0.8636, 0.1087]], "relaxed_in": "r²SCAN", "starting_structure": "a calculated one from the Alexandria database"}, "ground_state": {"method": "r²SCAN", "program": "dft", "energy_above_hull_meV_per_atom": 50, "magnetic_order": "none"}, "notes_on_the_results": {"notes": ["The plasma frequency is 2.32 eV in the ab plane and 2.10 along c, with a root mean square of 2.25. On their own k-mesh, these sums have 0.39 states per eV and atom at the Fermi level.", "The resistivity times λ is 34.3 × 10⁻¹⁶ Ω m² in the ab plane and 35.9 along c, with a harmonic mean of 34.8."]}, "run_times": {"this_property": ["r²SCAN single point with band energies (10 atoms, 6×6×6 k-mesh, bands at 44 k-points): 17 s on 4 vCPUs (AMD EPYC).", "r²SCAN single point with band energies, 6 runs (10 atoms, 6×6×6 k-mesh): from 9 s (bands at 111 k-points) to 27 s (bands at 781 k-points) on 16 vCPUs (AMD EPYC), summing to 1.9 min.", "BoltzTraP2, band interpolation and Boltzmann transport, 4 runs (10 atoms): from 4 s (4 bands, 44 irreducible k-points) to 6 s (5 bands, 781 irreducible k-points) on 4 vCPUs (AMD EPYC), summing to 20 s.", "Together these used 32 vCPU-minutes."]}}